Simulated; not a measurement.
{"formula": "Ca8PtAu2", "space_group": "C2/m", "property": "relaxed structure and formation energy", "method": {"name": "r²SCAN", "program": "dft", "known_error": "On alloys and other crystals with few anions or none in our tests, it missed measured formation enthalpies by 0.05 eV per atom and volumes by 1.5% on average. Its competing phases and elements may have used any of our builds. Put on one zero, their energies agreed within 0.13 meV per atom in nine of ten, but about one magnetic run in fifty ended in another state."}, "notes": ["A learned potential took the relaxation's first steps, and DFT finished it. No distortion of lower symmetry was looked for, except any that an order of spins or orbitals brings, so the crystal may be unstable against one.", "The values with spin–orbit coupling rest on a further run, with no atom moved. All the others leave it out.", "The hull is built from a list of measured and predicted phases of these elements, in the same method. Most of those were relaxed by a learned potential and then loosely by DFT, which in a few left the potential's cell as it was.", "In our tests the cohesive energies of 22 transition metals missed by 0.4 eV per atom on average, and a compound carries its elements' errors in proportion.", "The states at the Fermi level are averaged over about 0.1 eV.", "A label such as Ca1 counts that element's sites, in the structure's order.", "The formation energy is relative to fcc Ca, fcc Pt and fcc Au.", "Our list of phases has no other structure of this formula, so none was compared."], "structure": {"cell": {"a": 12.69, "b": 9.12, "c": 6.844, "beta": 107.89}, "sites": [["Ca", "4i", 0.1331, 0, 0.7438], ["Ca", "4i", 0.4215, 0, 0.2215], ["Ca", "8j", 0.1473, 0.2031, 0.25], ["Pt", "2a", 0, 0, 0], ["Au", "4i", 0.3206, 0, 0.5652]], "relaxed_in": "r²SCAN", "before_relaxation": {"source": "a calculated one from the Alexandria database", "space_group": "C2/m", "cell": {"a": 12.721, "b": 9.23, "c": 6.787, "beta": 107.92}, "sites": [["Ca", "4i", 0.1323, 0, 0.7388], ["Ca", "4i", 0.42, 0, 0.2143], ["Ca", "8j", 0.1489, 0.2026, 0.2467], ["Pt", "2a", 0, 0, 0], ["Au", "4i", 0.324, 0, 0.5698]]}}, "values": {"formation_energy_eV_per_atom": -0.549, "energy_above_hull_meV_per_atom": 50, "cohesive_energy_eV_per_atom": 3.2, "band_gap_eV": 0.0, "states_at_fermi_level_per_eV_per_atom": 0.64, "unenhanced_sommerfeld_coefficient_mJ_per_K2_per_mol_of_atoms": 1.51, "density_g_per_cm3": 4.01, "volume_Å3_per_atom": 34.26, "magnetic_order": "none", "formation_energy_with_spin_orbit_eV_per_atom": -0.547, "band_gap_with_spin_orbit_eV": 0.0, "states_at_fermi_level_with_spin_orbit_per_eV_per_atom": 0.64, "dimensions_of_bonding": 3, "is_polar": false, "nearest_neighbours_Å": {"Ca–Pt": 2.78, "Ca–Au": 2.96}, "neighbours": {"Ca1": "1 Pt at 2.78 Å and 1 Au at 2.99 Å (Pt–Ca–Au 166°)", "Ca2": "2 Au at 3.00 and 3.15 Å (106° apart) and 9 Ca at 3.72 to 4.11 Å", "Ca3": "1 Pt at 2.81 Å, 2 Au at 2.96 and 3.16 Å and 9 Ca at 3.71 to 4.10 Å", "Pt": "6 Ca (2 at 2.78 and 4 at 2.81 Å) [octahedron, angles 83 to 97°]", "Au": "7 Ca at 2.96 to 3.16 Å"}, "lowest_mixture_of_other_formulas": [{"formula": "Ca5Au2", "space_group": "C2/c", "share_of_atoms": 0.636, "formation_energy_eV_per_atom": -0.573, "structure_is_from": "the Materials Project"}, {"formula": "Ca5Pt2", "space_group": "C2/c", "share_of_atoms": 0.255, "formation_energy_eV_per_atom": -0.738, "structure_is_from": "the Materials Project"}, {"formula": "Ca5Pt", "space_group": "Pnma", "share_of_atoms": 0.109, "formation_energy_eV_per_atom": -0.432, "structure_is_by_analogy": true}], "energy_above_that_mixture_meV_per_atom": 50}, "notes_on_the_results": {"notes": ["No lower state came from starting with parallel or opposed spins."]}, "run_times": {"relaxation_and_ground_state": ["The learned potential PET-MAD, first guess at the structure, which DFT may not use (11 atoms): 10 s on 4 vCPUs (AMD EPYC).", "r²SCAN single point, 2 runs (11 atoms): 16 s (105 k-points, light settings) and 42 s (30 k-points, spin-polarised) on 4 vCPUs (AMD EPYC).", "r²SCAN single point, 9 runs (11 atoms): from 13 s to 28 s (both of those: 105 k-points, spin-polarised, light settings) on 16 vCPUs (AMD EPYC), summing to 2.8 min.", "r²SCAN relaxation (11 atoms, 96 k-points, 4 steps): 16 s on 16 vCPUs (AMD EPYC).", "r²SCAN single point with band energies (11 atoms, 126 k-points, bands at 172 k-points): 22 s on 16 vCPUs (AMD EPYC).", "r²SCAN single point with density of states (11 atoms, 60 k-points, 480-point k-mesh for the density of states): 21 s on 16 vCPUs (AMD EPYC).", "r²SCAN+SOC single point with density of states (11 atoms, 60 k-points, 480-point k-mesh for the density of states): 76 s on 16 vCPUs (AMD EPYC).", "Together these used 85 vCPU-minutes."]}}